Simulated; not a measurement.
{"film": "amorphous In–Ga–Zn oxide (In:Ga:Zn = 3:2:1)", "defect": "an oxygen vacancy", "method": "Plane-wave PAW DFT in VASP 6.6.1, with the potentials In_d, Ga_d_GW, Zn, O and H, at 450 eV, in a periodic amorphous cell of about 72 metal atoms, made self-consistent at the one k-point (¼, ¼, ¼). Each run begins with a rough one in PBEsol, which in a charged cell gives a BRMIX warning, as it starts from neutral atoms. Every run is a single point at a structure that r²SCAN relaxed in our DFT code, in a cell that a learned potential had quenched. A defect's structure is a minimum from a search about one site. It needn't be the lowest there, nor its charge the stable one. The cell has one defect for about 100 O, and a uniform background cancels any charge. Its O are matched to the perfect film's by the least movement, which also names any vacant site, and a distance from the defect is from the nearest of that site and its H. The O K edge is the absorption of X-rays by one O's 1s electron, in the dipole approximation, as the mean of three polarisations. The cell is made self-consistent, without spin, with a whole 1s electron or half of one taken from that O and from the cell, in the meta-GGA r²SCAN or LAK. With that density held, the empty levels are found at four special k-points. A line's energy is its level, plus the cost in total energy of the whole hole in the same functional, plus one constant for each method, which puts crystalline ZnO's highest peak at 537.6 eV, the median of seven published spectra, which span 1.1 eV. Lines are Gaussians, 1 eV wide at half height, and there are no vibrations or excitations of a second electron. Everything is for 528 to 548 eV. The edge is where the cross-section first reaches 0.25 Mb, the mean energy is weighted by it, and a peak is a maximum that stands out by 3% of the highest. An initial-state shift is the depth of r²SCAN's 1s level with no hole, less the mean in the perfect cell. For that, the levels of the half of the atoms that lie furthest from the defect are aligned with the perfect cell's. The O is the hydroxyl's, or at a vacancy the one within 4 Å whose level the vacancy changes most, up or down. It's compared with the O at the same site of the perfect film. A film's spectrum would be the mean over all its O. The initial-state shifts aren't corrected for the charged defect's periodic images or background. In, Ga and Zn count as bonded to O within 2.65, 2.35 and 2.5 Å, and to H within 2.45, 2.2 and 2.25, and H to O within 1.3.", "film's_making": "The film is modelled by 8 cubic, periodic and stoichiometric cells of 174 atoms, with no surface and no hydrogen of their own. A learned potential cooled each from a melt, at 10 K/ps from 1,900 to 700 K, at no pressure. r²SCAN relaxed the cells to zero pressure, though a cube keeps a shear stress of about 1 GPa, and aged them: it put a vacancy (neutral, and +2) or a proton at each O, or a hydride beside each metal atom, relaxed, undid that and relaxed again, and kept any form that was over 0.04 eV lower with no O–O or metal–metal bond. A wider search can still find lower ones. A sputtered or ALD film isn't made so, and its structure may differ.", "known_errors": "At three sites in r²SCAN with a whole hole, a 3×3×3 mesh in place of the four k-points changed the cross-section by 1% on average, and moved the edge and peaks by at most 0.1 eV, though a faint peak can come or go. No larger cell was tried, and no second code has repeated a spectrum.", "lab_check": "Six measured peaks of crystalline β-Ga₂O₃, In₂O₃ and Mg(OH)₂ were compared with our nearest ones. On the scale that we had fixed beforehand, from the highest peaks of ZnO and MgO, r²SCAN's with a whole hole were 1.0 eV off on average, or 30% of the peaks' spacing, which misses our bar of 15%. That matched different peaks of MgO, so after seeing the spectra we set the scale here on ZnO alone. On it the miss is 0.5 eV (15%) with a whole hole in either functional, which is no fresh test. Half a hole does as well on the oxides, but gives no separate first peak in the hydroxide. The heights weren't checked, and we found no measured spectrum of a film like these or of a defect.", "series": "O K edges: oxygen vacancies in amorphous In–Ga–Zn oxide (In:Ga:Zn = 3:2:1)", "cell": {"name": "cell 8, site 129", "atoms_with_no_defect": "In36 Ga24 Zn12 O102", "side_Å": 13.08, "film's_density_g/cm³": 6.15}, "charge": "+2", "metals_about_the_vacant_site_in_the_perfect_film": "In2GaZn", "atoms_within_4_Å_of_the_defect_or_described_below,_by_their_numbers_in_this_cell,_xyz_in_Å": "the vacant site: 0.00 0.00 0.00; O 84: 1.66 0.98 -0.43; In 30: -1.87 0.02 1.61; Zn 60: 0.61 1.68 -1.80; In 13: 1.40 1.50 1.57; O 150: -1.88 1.87 0.64; O 90: -0.20 0.64 2.68; O 78: 0.60 -2.79 -0.22; O 124: -1.78 -2.01 1.33; O 110: -1.47 -1.76 -2.01; O 94: -0.93 1.09 -2.70; Ga 37: -0.11 -2.70 1.47; Ga 38: -2.22 -0.07 -2.16; In 26: 2.96 -0.49 -1.11; Ga 59: 0.26 -2.43 -2.06; O 129: 2.42 -0.28 2.14; O 122: 1.54 -1.19 -2.64; O 145: -3.26 0.10 -0.60; O 81: 0.56 3.41 1.20", "O": "atom 84", "is": "the most changed O within 4 Å", "neighbours_(and_how_many_O_each_metal_has)": "Zn at 1.86 Å (4 O), In at 2.07 Å (5 O), In at 2.09 Å (5 O)", "from_the_defect_Å": 1.98, "in_the_perfect_film": "Zn at 1.95 Å (5 O), In at 2.15 Å (5 O), In at 2.17 Å (5 O), In at 2.22 Å (6 O)", "moved_from_there_Å": 0.78, "initial-state_shift_in_r²SCAN_eV": -0.23, "of_which_the_change_from_the_perfect_film_eV": -0.56, "absorption_in_the_perfect_film": {"cross-section_in_Mb_at_every_0.5_eV_from_528_eV": {"r²SCAN, whole hole": "0.00 0.00 0.00 0.00 0.00 0.00 0.02 0.07 0.22 0.49 0.83 1.06 1.11 1.01 0.72 0.62 0.76 0.90 0.96 0.86 0.72 0.64 0.62 0.60 0.50 0.42 0.42 0.42 0.40 0.37 0.37 0.36 0.34 0.31 0.30 0.30 0.29 0.28 0.30 0.33 0.33", "r²SCAN, half a hole": "0.00 0.00 0.00 0.00 0.00 0.02 0.05 0.12 0.26 0.50 0.81 0.99 1.09 0.99 0.75 0.73 0.92 1.09 1.15 1.05 0.89 0.84 0.88 0.79 0.63 0.57 0.57 0.54 0.49 0.47 0.45 0.42 0.40 0.38 0.37 0.35 0.33 0.34 0.36 0.37 0.34", "LAK, whole hole": "0.00 0.00 0.00 0.00 0.00 0.00 0.02 0.08 0.24 0.51 0.84 1.03 1.08 0.97 0.70 0.65 0.76 0.86 0.89 0.81 0.69 0.61 0.60 0.58 0.48 0.41 0.41 0.42 0.40 0.37 0.36 0.34 0.31 0.30 0.30 0.30 0.28 0.28 0.30 0.32 0.32"}, "peaks_in_eV_(and_Mb)": {"r²SCAN, whole hole": "534.0 (1.11), 536.9 (0.96)", "r²SCAN, half a hole": "534.1 (1.10), 536.9 (1.15), 539.0 (0.88)", "LAK, whole hole": "534.0 (1.08), 536.9 (0.89)"}, "edge_eV": {"r²SCAN, whole hole": 532.07, "r²SCAN, half a hole": 531.98, "LAK, whole hole": 532.02}, "mean_energy_eV": {"r²SCAN, whole hole": 538.28, "r²SCAN, half a hole": 538.5, "LAK, whole hole": 538.24}}, "absorption_with_the_defect": {"cross-section_in_Mb_at_every_0.5_eV_from_528_eV": {"r²SCAN, whole hole": "0.00 0.00 0.00 0.00 0.00 0.01 0.05 0.15 0.32 0.54 0.78 1.01 1.12 0.99 0.75 0.68 0.81 0.97 0.91 0.75 0.64 0.52 0.44 0.41 0.39 0.38 0.35 0.29 0.27 0.29 0.33 0.31 0.28 0.29 0.33 0.36 0.39 0.42 0.43 0.46 0.48", "r²SCAN, half a hole": "0.00 0.00 0.00 0.00 0.01 0.04 0.09 0.19 0.31 0.45 0.64 0.92 1.12 0.99 0.83 0.82 0.95 1.15 1.18 1.04 0.87 0.74 0.65 0.58 0.56 0.52 0.42 0.35 0.33 0.37 0.37 0.33 0.33 0.35 0.36 0.40 0.42 0.43 0.46 0.49 0.52", "LAK, whole hole": "0.00 0.00 0.00 0.00 0.00 0.02 0.06 0.17 0.37 0.61 0.85 1.05 1.15 0.97 0.70 0.65 0.78 0.91 0.85 0.71 0.59 0.48 0.41 0.40 0.37 0.37 0.34 0.28 0.26 0.28 0.33 0.31 0.27 0.29 0.34 0.36 0.39 0.41 0.43 0.44 0.47"}, "peaks_in_eV_(and_Mb)": {"r²SCAN, whole hole": "534.0 (1.12), 536.6 (0.98), 543.1 (0.34)", "r²SCAN, half a hole": "534.0 (1.12), 536.8 (1.20), 542.7 (0.38)", "LAK, whole hole": "533.9 (1.15), 536.6 (0.92), 543.1 (0.33)"}, "edge_eV": {"r²SCAN, whole hole": 531.81, "r²SCAN, half a hole": 531.77, "LAK, whole hole": 531.71}, "mean_energy_eV": {"r²SCAN, whole hole": 538.33, "r²SCAN, half a hole": 538.49, "LAK, whole hole": 538.24}}, "change_from_the_perfect_film_eV": {"edge": {"r²SCAN, whole hole": -0.26, "r²SCAN, half a hole": -0.21, "LAK, whole hole": -0.31}, "mean energy": {"r²SCAN, whole hole": 0.05, "r²SCAN, half a hole": -0.01, "LAK, whole hole": 0.0}}, "run_times": ["r²SCAN ground state, with core levels and field gradients, in VASP, 2 runs (173 to 174 atoms): 610 to 703 s each on 16 vCPUs (Intel Xeon).", "r²SCAN single point with a core hole, and its absorption at that density, in VASP, 2 runs (173 to 174 atoms): 1,637 to 2,434 s each on 16 vCPUs (AMD EPYC).", "r²SCAN single point with half a core hole, and its absorption at that density, in VASP, 2 runs (173 to 174 atoms): 3,086 to 3,746 s each on 16 vCPUs (AMD EPYC, Intel Xeon).", "LAK single point with a core hole, and its absorption at that density, in VASP, 2 runs (173 to 174 atoms): 1,572 to 1,861 s each on 16 vCPUs (AMD EPYC).", "LAK ground state, with core levels and field gradients, in VASP, 2 runs (173 to 174 atoms): 873 to 941 s each on 16 vCPUs (Intel Xeon)."]}